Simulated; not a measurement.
{"formula": "InAl3Sb4", "space_group": "P-43m", "property": "point defect", "of": {"defect": "Sb vacancy"}, "method": {"name": "HSE06 supercell at one k-point, with the atoms held where r²SCAN+rVV10 left them after a search in PBEsol, and corrected for its size", "program": "VASP 6.6.1, with our DFT code for the band gap and the permittivities, and pydefect 0.10.1 for the correction", "known_error": "Seven anion vacancies' levels were 0.5 eV from measured ones on average."}, "notes": ["Charges from +3 to −3 were calculated, in a supercell of 48 atoms whose images lie 10.8 Å apart. There, at one mean-value k-point, away from Γ, VASP relaxed 20 defect structures with PBEsol, and then, with r²SCAN+rVV10, the best at each charge that the defect held. A relaxation stops, often at its first step in the second functional, once it is predicted to gain under 4 meV more in the first or 8 meV in the second, and that gain is counted. One that runs out of steps may have up to 50 meV left. The size correction (after Kumagai and Oba) uses a static permittivity of 12.5.", "Only the nearest neighbours are listed, so longer bonds may be left out.", "The remaining notes are on the crystal's structure and ground state.", "Without spin–orbit coupling, a narrow gap in r²SCAN+rVV10 of a compound of Sb, Te, Hg or Tl can be too wide as well as too narrow.", "With spin–orbit coupling a gap in r²SCAN+rVV10 is usually too narrow, so it needn't be nearer the real one than the gap without."], "caution": "Some of these results are doubtful; see the notes after them.", "structure": {"cell": {"a": 6.245}, "sites": [["In", "1a", 0, 0, 0], ["Al", "3c", 0, 0.5, 0.5], ["Sb", "4e", 0.2582, 0.2582, 0.2582]], "relaxed_in": "r²SCAN+rVV10", "starting_structure": "an ordered model of a disordered alloy, made by putting other elements into a structure from the Materials Project or the Crystallography Open Database and relaxing it with the learned potential PET-OMat"}, "values": {"host_band_gap_eV": 1.51, "stable_charges": [3, 1, -1, -3], "further_charges_may_be_stable": true, "transition_levels": [{"charges": "+3/+1", "above_valence_band_eV": 0.05, "below_conduction_band_eV": 1.45}, {"charges": "+1/-1", "above_valence_band_eV": 0.76, "below_conduction_band_eV": 0.75}, {"charges": "-1/-3", "above_valence_band_eV": 1.48, "below_conduction_band_eV": 0.02}]}, "ground_state": {"method": "r²SCAN+rVV10", "program": "our DFT code", "energy_above_hull_meV_per_atom": 6, "magnetic_order": "none"}, "notes_on_the_results": {"notes": ["VASP then ran HSE06 on seven of the defect's structures and on the perfect cell, with the atoms held. Those are the states that were stable in r²SCAN or might become so, and the hybrid hasn't tested any other charge. The valence-band top is the perfect cell's highest level, moved by r²SCAN's step from its k-point to the true top, and the gap of 1.5 eV is HSE06's by our DFT code. These values leave out spin–orbit coupling, which narrows the ground state's gap by 0.21 eV.", "As the Fermi level rises through the gap, the defect's charge goes from +3 to +1, then −1, then −3. (+3/+1) lies 0.05 eV above the valence-band top and 1.45 eV below the conduction-band bottom. It takes more than one electron at once (negative U), and there the charge +2 lies 0.21 eV higher. (+1/−1) lies 0.76 eV above the valence-band top and 0.75 eV below the conduction-band bottom. It takes more than one electron at once, but there the charge 0 lies 0.03 eV higher, so near that a negative U isn't shown. (−1/−3) lies 1.48 eV above the valence-band top and 0.02 eV below the conduction-band bottom. It takes more than one electron at once, but there the charge −2 lies 0.01 eV higher, so near that a negative U isn't shown.", "Counting from the valence-band top, the study from r²SCAN+rVV10's energies, in the same gap, has (+1/−1) at 0.57 eV; (−1/−2) at 1.34 eV; (−2/−3) at 1.36 eV.", "At a charge of +3, its 3 nearest Al (at first 2.68 Å away) move about 0.6 Å outwards, and its nearest In (at first 2.79 Å away) moves about 0.45 Å outwards. At a charge of +1, its 3 nearest Al (at first 2.68 Å away) move by up to 0.5 Å outwards and 0.3 Å inwards, and its nearest In (at first 2.79 Å away) moves about 0.8 Å inwards. At a charge of −1, one In atom nearby moves 1.0 Å towards the site, and then has 3 Sb at 2.91 to 3.17 Å and 1 Al at 2.95 Å. At a charge of −3, one In atom nearby moves 1.0 Å towards the site, and then has 3 Sb at 2.91 to 3.09 Å and 3 Al at 3.02 to 3.33 Å.", "That near the valence-band top, and at so high a charge, (+3/+1) may not lie in the gap at all, given the error of the correction for the cell's size. That near the conduction-band bottom, and at so high a charge, (−1/−3) may not lie in the gap at all, given the error of the correction for the cell's size."]}, "run_times": {"this_property": ["Our DFT code, r²SCAN single point, 2 runs (8 atoms): 6 s (54 k-points) and 9 s (256 k-points) on 4 vCPUs (AMD EPYC).", "Our DFT code, r²SCAN single point with band energies, 3 runs (8 atoms): from 7 s (54 k-points, bands at 19 k-points) to 7 s (5×5×5 k-mesh, bands at 4 k-points) on 4 vCPUs (AMD EPYC), summing to 21 s.", "Our DFT code, HSE06 single point (8 atoms, 54 k-points): 21 s on 16 vCPUs (AMD EPYC).", "Our DFT code, r²SCAN DFPT Γ-point phonons, permittivity and Born charges with their ground state (8 atoms, 5×5×5 k-mesh, 7×7×7 k-mesh for the density and further k-points of its own for the field's response): 38 s on 16 vCPUs (AMD EPYC).", "pydefect, finite-size charge corrections, 29 runs: 2 to 3 s each on 4 vCPUs (AMD EPYC), summing to 62 s.", "Its runs, timed or not, include those on the perfect crystal, and the semilocal search for the defect's structures."]}}